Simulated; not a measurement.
{"step": "Hf(NH)Br3* → Hf(HBr)NBr2*", "face": "HfN(100)", "about": "Part of a network of reactions for the thermal atomic layer deposition of HfN on itself. The slab was cut from the crystal at rev-vdW-DF2's lattice (a = 4.529 Å), and is 6.9 Å thick, with its lowest 50% of atoms held and Hf and N outermost. In rev-vdW-DF2 it had the lowest surface energy of 6 endings with the film's own formula, of 6 low-index faces that aren't polar, each in its smallest cell. In rev-vdW-DF2's tests of this slab with Cl, CO and an adatom, a finer k-mesh than the energies' moved an energy of adsorption by up to 0.02 eV (1.1%), a wider cell (where the site was the same) by 0.01 eV (0.6%), and more held layers by 0.07 eV (3.0%), where the percentages are of those energies' mean size. Its low work function can bring the program's warning of density in the vacuum, but 7.5 Å more vacuum moved the energies of NH₃, NH₂ and Br by at most 0.001 eV (0.1% of their binding). Vibrations are taken on a rigid slab, so by the reduced mass the stretch of a bond to one of its N, other than H's, can be a quarter or more too low.", "method": "Plane-wave PAW DFT in our DFT code. rev-vdW-DF2 made the structures and vibrations, from starts that learned potentials proposed, and r²SCAN+rVV10, optB88-vdW and RPBE are single points on those structures. optB88-vdW is close kin to rev-vdW-DF2, so their agreement shows little, and RPBE has no dispersion, so it binds large fragments too weakly. A star marks what is adsorbed. Each fragment is alone in its cell on a clean face, where a film that grows is crowded and rough. Energies are electronic, with no zero-point energy unless they say so. The slab is Hf40N40, with its lowest 40 atoms held, in a cell of 1.03 nm² by 25 Å, with a dipole correction. Its k-mesh is 2×2 shifted for structures and 3×3 for energies, which are extrapolated from a Gaussian smearing of 0.2 eV. Each energy had a search for lower electronic states. rev-vdW-DF2's also tested for a magnet, and the other methods have spin only where it found one. Wavenumbers are with the slab held still, so by the reduced mass the stretch of a bond to one of its atoms is too low, by up to about half where that atom is much the lighter. Reactants and products are each at their lowest found, and apart, from runs that aren't among those timed here. Atoms count as bonded within 1.22 times the sum of their covalent radii plus 0.1 Å, and hollows of different stacking aren't told apart.", "search": "The learned potential PET-MAD began 18 scans and 40 guesses with the bonds half made, and refined the lowest, which it also tried at 24 other places. Another learned potential climbed from 32 copies of the lowest tops. DFT tried 1 of the lowest paths, and a lower one may exist. Moves between sites and conformers are taken to be faster than the step. One calculator jumped between all these structures, which is the likely cause of any warning on its trajectory's energy.", "known_errors": ["Against 15 barriers of small molecules on Ru, Rh, Ir and NiAl, derived from measurements (three are those of functionals that match molecular beams, one of them RPBE), the mean absolute error was 0.41 eV (46% of the mean size) in rev-vdW-DF2, 0.50 (55%) in r²SCAN+rVV10, 0.35 (39%) in optB88-vdW and 0.16 (18%) in RPBE. On average rev-vdW-DF2 put the 7 from the gas 0.56 eV (77%) too low, the 5 splittings on the surface 0.29 eV (31%) too low and the 3 recombinations 0.28 eV (22%) too high. In rev-vdW-DF2, 29 differences between them of over 0.2 eV (0.87 on average) were 58% off, and 86% had the right sign. So rev-vdW-DF2 missed our pass mark (0.2 eV and 25%, with differences under 50% off and 85% right in sign). RPBE met it. Trends between faces are barely tested. No measured case had a halogen, a precursor or a large ligand, or was on Mo or a silicide.", "In all 26 whole reactions that were checked against tabulated enthalpies (of metal halides, carbonyls and RuO₄), all four methods put the way from the gaseous precursor to the film too far uphill, by a mean 1.6 to 1.9 eV a molecule (47% to 57% of the mean size). Their spread doesn't show this error, and how it's shared among the steps is unknown.", "A random 162 steps were searched again on PET-MAD alone, about three times as hard and from another seed. In rev-vdW-DF2 its top was over 0.1 eV lower (about 14% of a typical barrier) in 24, and that much higher in 11. Only 10 of the lower ones were converged saddles that lead to the products, and those were at most 0.5 eV lower.", "As a test of the program alone, VASP made r²SCAN+rVV10 single points on the same structures for 1099 steps of smaller fragments without spin. Its barriers differed from our DFT code's by a mean 0.004 eV (0.6% of their mean size), and by at most 0.03."], "outcome": "The top is a saddle that was converged on DFT's forces, with a negative curvature along its mode. DFT relaxations from its two sides gave the structures before and after it. Those could stop at 0.05 eV/Å, so either may be a shelf and no true minimum.", "top_above_the_reactants_eV": {"rev-vdW-DF2": 3.26, "r²SCAN+rVV10": 3.51, "optB88-vdW": 3.28, "RPBE": 2.96, "range": "0.55 eV, 17% of their mean size (0.25 eV without RPBE)"}, "reaction_energy_eV": {"rev-vdW-DF2": 3.08, "r²SCAN+rVV10": 3.31, "optB88-vdW": 3.12, "RPBE": 3.05, "range": "0.26 eV, 8% of their mean size (0.23 eV without RPBE)", "signs": "agree"}, "rates": {"about": "By transition-state theory, at kT/h over the highest in free energy of the top and the two sides, with no tunnelling, diffusion or count of equivalent paths. Where two fragments meet, a constant is per site, and is to be multiplied by both coverages. The adsorbate's atoms vibrate harmonically on a rigid slab, with imaginary modes and those under 50 cm⁻¹ raised to that, which understates the entropy of what is loosely bound.", "°C": [200, 300, 400], "forward": {"rev-vdW-DF2_zero_point_change_to_the_top_eV": -0.1, "rev-vdW-DF2_prefactor_over_the_top_at_300_°C_per_s": "5.1e+13", "log10_rate_constant_per_s": {"rev-vdW-DF2": [-20.0, -14.1, -9.9], "r²SCAN+rVV10": [-22.7, -16.3, -11.8], "optB88-vdW": [-20.3, -14.3, -10.1], "RPBE": [-17.9, -12.4, -8.4], "range": [4.8, 3.9, 3.4], "range_without_RPBE": [2.7, 2.2, 1.9]}}, "backward": {"rev-vdW-DF2_zero_point_change_to_the_top_eV": 0.01, "rev-vdW-DF2_prefactor_over_the_top_at_300_°C_per_s": "1.7e+13", "log10_rate_constant_per_s": {"rev-vdW-DF2": [11.2, 11.6, 11.9], "r²SCAN+rVV10": [11.0, 11.4, 11.7], "optB88-vdW": [11.3, 11.7, 12.0], "RPBE": [13.0, 13.1, 13.1], "range": [2.0, 1.7, 1.4], "range_without_RPBE": [0.3, 0.3, 0.3]}}}, "in_rev-vdW-DF2": {"apart": {"Hf(NH)Br3*": "Hf to 4 Hf and 1 N; Br to 1 Hf (×3); N to 1 Hf", "Hf(HBr)NBr2*": "Hf to 4 Hf and 1 N; Br to 1 Hf (×3); N to 1 Hf"}, "along_the_path": {"before": {"eV_against_the_top_on_the_structures_mesh": -3.28, "parting_N5–H6_Å": 1.02, "forming_Br2–H6_Å": 5.46, "bonded": "Hf to 4 Hf and 1 N; Br to 1 Hf (×3); N to 1 Hf"}, "top": {"eV_against_the_top_on_the_structures_mesh": 0.0, "parting_N5–H6_Å": 3.19, "forming_Br2–H6_Å": 1.44, "bonded": "Hf to 4 Hf and 1 N; Br to 1 Hf (×2); N to 1 Hf"}, "after": {"eV_against_the_top_on_the_structures_mesh": -0.04, "parting_N5–H6_Å": 4.3, "forming_Br2–H6_Å": 1.45, "bonded": "Hf to 4 Hf and 1 N; Br to 1 Hf (×2); N to 1 Hf"}}, "at_the_top": {"bonds_to_the_slab_Å": {"Hf1–N(s)": [2.18], "Hf1–Hf(s)": [3.01, 3.29, 3.3, 3.47], "Br3–Hf(s)": [2.8], "Br4–Hf(s)": [2.8], "N5–Hf(s)": [2.01]}, "own_bonds_Å": {"Hf1–Br2": 3.06, "Hf1–Br3": 2.67, "Hf1–Br4": 2.68, "Hf1–N5": 1.87, "Br2–H6": 1.44}, "bader_charge_e": -0.89, "bader_charges_e": {"Hf1": 1.82, "Br2": -0.13, "Br3": -0.68, "Br4": -0.69, "N5": -1.38, "H6": 0.17}, "work_function_eV": {"clean": 2.87, "with_it": 3.15}, "d_band_centre_of_the_bonded_atoms_when_clean_eV": 1.44, "largest_move_of_a_slab_atom_Å": 0.32, "wavenumbers_cm-1": "150i 27 38 47 51 64 70 99 120 123 140 177 188 241 288 584 759 2481", "structure_Å": "Hf1 0.00 0.00 2.27; Br2 0.07 0.09 5.32; Br3 2.13 -1.54 2.73; Br4 -2.52 0.79 2.73; N5 0.81 1.68 2.16; H6 -0.32 1.46 5.13; Hf(s) -2.19 0.85 -0.05; Hf(s) -1.14 -2.26 -0.10; Hf(s) 1.98 -1.23 -0.05; Hf(s) 0.95 1.93 0.17; N(s) -0.10 -0.17 0.10"}}, "notes": ["In RPBE the top lies below the reactants or the products, so the barrier is only the rise to the higher of those."], "run_times": ["a search for a fragment's poses with the learned potential PET-MAD (86 atoms): 477 s on 16 vCPUs (AMD EPYC).", "a search for a step's saddles with the learned potential PET-MAD (86 atoms): 352 s on 16 vCPUs (Intel Xeon).", "rev-vdW-DF2 search for a saddle and its ends in our DFT code, with the learned potential PET-MAD choosing the steps (86 atoms): 1,090 s on 16 vCPUs (Intel Xeon).", "rev-vdW-DF2 relaxation of a slab in our DFT code (80 atoms): 41 s on 16 vCPUs (AMD EPYC).", "rev-vdW-DF2 single point on a slab in our DFT code, with a search for lower electronic states, 3 runs (80 to 86 atoms): 50 to 996 s each on 16 vCPUs (AMD EPYC, Intel Xeon).", "r²SCAN+rVV10 single point on a slab in our DFT code, with a search for lower electronic states, 2 runs (80 to 86 atoms): 185 to 440 s each on 16 vCPUs (AMD EPYC, Intel Xeon).", "optB88-vdW single point on a slab in our DFT code, with a search for lower electronic states, 2 runs (80 to 86 atoms): 68 to 73 s each on 16 vCPUs (AMD EPYC).", "RPBE single point on a slab in our DFT code, with a search for lower electronic states, 2 runs (80 to 86 atoms): 60 to 82 s each on 16 vCPUs (AMD EPYC).", "searches for saddles and their ends with a learned potential, and not DFT (86 atoms): 44 s on one shared H100.", "rev-vdW-DF2 force constants of an adsorbate by finite differences in our DFT code (86 atoms): 2,300 s on 16 vCPUs (Intel Xeon)."]}